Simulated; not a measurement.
{"formula": "Ti2Ni2AlSb", "space_group": "I-42d", "property": "band gap", "method": {"name": "HSE06, without phonons or spin–orbit coupling, but for the values that name the coupling", "program": "dft", "known_error": "In our tests on eight compounds of Cr, Fe, Co or Ni without moments, HSE06's gap was always wider than the measured one, by 0.5 to 2.3 eV, about as much as it lay above plain r²SCAN's."}, "notes": ["The change that spin–orbit coupling makes to the gap is from HSE06 made self-consistent with it."], "values": {"band_gap_eV": 0.79, "gap_type": "direct", "valence_top_at": "Γ", "conduction_bottom_at": "Γ", "least_direct_gap_eV": 0.79, "band_gap_with_spin_orbit_eV": 0.79, "least_direct_gap_with_spin_orbit_eV": 0.79}, "structure": {"cell": {"a": 5.797, "c": 11.597}, "sites": [["Ti", "8c", 0, 0, 0.2432], ["Ni", "8d", 0.2422, 0.25, 0.125], ["Al", "4a", 0, 0, 0], ["Sb", "4b", 0, 0, 0.5]], "relaxed_in": "r²SCAN", "starting_structure": "a calculated one from the Open Quantum Materials Database"}, "ground_state": {"method": "r²SCAN", "program": "dft", "energy_above_hull_meV_per_atom": 0, "band_gap_eV": 0.69, "band_gap_with_spin_orbit_eV": 0.69, "magnetic_order": "none"}, "run_times": {"this_property": ["HSE06 single point with band energies, 2 runs (12 atoms): 16 s (16 k-points, bands at 1 k-point) and 47 s (75 k-points, bands at 8 k-points) on 16 vCPUs (AMD EPYC).", "HSE06+SOC single point with band energies (12 atoms, 16 k-points, bands at 1 k-point): 2.1 min on 16 vCPUs (AMD EPYC).", "Together these used 50 vCPU-minutes."]}}